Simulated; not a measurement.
{"formula": "CsK3Cd2H8", "space_group": "P-3m1", "property": "relaxed structure and formation energy", "method": {"name": "r²SCAN", "program": "dft", "known_error": "On compounds other than oxides and halides in our tests, it missed measured formation enthalpies by 0.06 eV per atom and volumes by 1.6% on average. Its competing phases and elements may have used any of our builds. Put on one zero, their energies agreed within 0.13 meV per atom in nine of ten, but about one magnetic run in fifty ended in another state."}, "notes": ["A learned potential took the relaxation's first steps, and DFT finished it. No distortion of lower symmetry was looked for, except any that an order of spins or orbitals brings, so the crystal may be unstable against one.", "The hull is built from a list of measured and predicted phases of these elements, in the same method. Most of those were relaxed by a learned potential and then loosely by DFT, which in a few left the potential's cell as it was.", "The formation energy leaves out zero-point energy, which matters with so much hydrogen.", "A label such as K1 counts that element's sites, in the structure's order.", "The formation energy is relative to bcc Cs, bcc K, hcp Cd and H₂ molecules.", "Our list of phases has no other structure of this formula, so none was compared.", "The gap in r²SCAN is typically 20 to 30% too narrow, by our tests."], "structure": {"cell": {"a": 6.02, "c": 9.898}, "sites": [["Cs", "1a", 0, 0, 0], ["K", "1b", 0, 0, 0.5], ["K", "2d", "1/3", "2/3", 0.2705], ["Cd", "2d", "1/3", "2/3", 0.7], ["H", "2d", "1/3", "2/3", 0.5187], ["H", "6i", 0.1681, 0.8319, 0.7581]], "relaxed_in": "r²SCAN", "before_relaxation": {"source": "a calculated one from the Alexandria database", "space_group": "P-3m1", "cell": {"a": 6.021, "c": 9.796}, "sites": [["Cs", "1a", 0, 0, 0], ["K", "1b", 0, 0, 0.5], ["K", "2d", "1/3", "2/3", 0.2674], ["Cd", "2d", "1/3", "2/3", 0.7025], ["H", "2d", "1/3", "2/3", 0.5174], ["H", "6i", 0.1666, 0.8334, 0.7602]]}}, "values": {"formation_energy_eV_per_atom": -0.18, "energy_above_hull_meV_per_atom": 62, "cohesive_energy_eV_per_atom": 1.9, "band_gap_eV": 3.07, "gap_is_direct": true, "least_direct_gap_eV": 3.07, "density_g_per_cm3": 2.58, "volume_Å3_per_atom": 22.19, "magnetic_order": "none", "dimensions_of_bonding": 3, "is_polar": false, "nearest_neighbours_Å": {"Cd–H": 1.79, "K–H": 2.46, "Cs–H": 2.97}, "neighbours": {"Cs": "6 H at 2.97 Å", "K1": "12 H (6 at 3.10 and 6 at 3.48 Å)", "K2": "7 H (1 at 2.46 and 6 at 3.02 Å)", "Cd": "4 H (1 at 1.79 and 3 at 1.82 Å) [CdH₄ tetrahedron]", "H1": "1 Cd at 1.79 Å and 4 K (1 at 2.46 and 3 at 3.48 Å)", "H2": "1 Cd at 1.82 Å, 1 Cs at 2.97 Å and 3 K (2 at 3.02 and 1 at 3.10 Å)"}, "shortest_distances_of_other_pairs_Å": {"K–Cd": 3.49}, "lowest_mixture_of_other_formulas": [{"formula": "K2CdH4", "space_group": "Pnma", "share_of_atoms": 0.75, "formation_energy_eV_per_atom": -0.235, "structure_is_by_analogy": true}, {"formula": "Cs2CdH4", "space_group": "Pnma", "share_of_atoms": 0.25, "formation_energy_eV_per_atom": -0.262, "structure_is_by_analogy": true}], "energy_above_that_mixture_meV_per_atom": 62}, "notes_on_the_results": {"notes": ["No moments survive from a start with parallel spins.", "The band gap is direct, at Γ. The valence bands are as high at a point near k = (0.17, 0, 0.25), to within 0.01 eV. Here k is in the reciprocal axes of the conventional cell."]}, "run_times": {"relaxation_and_ground_state": ["The learned potential PET-MAD, first guess at the structure, which DFT may not use (14 atoms): 16 s on 4 vCPUs (Intel Xeon).", "r²SCAN single point, 2 runs (14 atoms): 9 s (144 k-points) and 13 s (36 k-points, spin-polarised) on 4 vCPUs (Intel Xeon).", "r²SCAN relaxation (14 atoms, 36 k-points, 5 steps): 17 s on 4 vCPUs (Intel Xeon).", "r²SCAN single point with band energies, 2 runs (14 atoms, 36 k-points): 5 s (bands at 4 k-points) and 19 s (bands at 47 k-points) on 4 vCPUs (Intel Xeon).", "Together these used 5.3 vCPU-minutes."]}}